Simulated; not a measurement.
{"formula": "SnO", "space_group": "P4/nmm", "property": "relaxed structure and ground state", "method": {"name": "r²SCAN", "program": "VASP 6.6.1", "in_general": "The crystal is relaxed with density functional theory in VASP, a plane-wave PAW code, using r²SCAN, a meta-GGA functional, with spin. DFT starts from a learned potential's guess (PET-MAD or PET-OMat) where that lies near the starting structure, and from the starting structure too where the guess goes far. A few collinear magnetic orders are tried wherever a moment survives, and the relaxation keeps the starting symmetry unless such an order lowers it. All this is at 0 K, for perfectly ordered crystals, without zero-point energy, spin–orbit coupling, a Hubbard U or long-range dispersion forces. VASP gives the energies, forces and stresses, and our own optimiser moves the atoms and the cell, with the stress corrected for the finite cutoff."}, "structure": {"origin_choice": 2, "cell": {"a": 3.812, "c": 4.945}, "sites": [["Sn", "2c", 0.25, 0.25, 0.2323], ["O", "2a", 0.75, 0.25, 0]], "relaxed_in": "r²SCAN", "starting_structure": "a measured one from the Crystallography Open Database", "before_relaxation": {"space_group": "P4/nmm", "origin_choice": 2, "cell": {"a": 3.799, "c": 4.841}, "sites": [["Sn", "2c", 0.25, 0.25, 0.2369], ["O", "2a", 0.75, 0.25, 0]]}}, "values": {"volume_Å3_per_atom": 17.97, "density_g_per_cm3": 6.23, "formation_energy_eV_per_atom": -1.365, "cohesive_energy_eV_per_atom": 4.38, "band_gap_eV": 0.39, "least_direct_gap_eV": 2.36, "magnetic_order": "none"}, "measured": ["Measured at an unlisted temperature: a = 3.799 Å and c = 4.841 Å (Izumi, Journal of Solid State Chemistry, 1981; COD 1100021). The relaxed volume is 2.9% larger. In the measured cell, the relaxed fractional coordinates put every atom within 0.03 Å of its measured place."], "notes_on_the_results": {"notes": ["Relaxed SnO: space group P4/nmm, 4 atoms in the primitive cell, 17.97 Å³ per atom, 6.23 g/cm³", "Neighbours: Sn has 4 O at 2.23 Å [SnO₄, all to one side, with angles of 75 and 118°]. O has 4 Sn at 2.23 Å. The shortest Sn–Sn distance is 3.54 Å.", "The strongest bonds, judged by their lengths, form layers, and the shortest contact between those is Sn–Sn at 3.78 Å.", "Formation energy: −1.365 eV per atom, from grey Sn (space group Fd-3m) and O₂ molecules.", "Cohesive energy: 4.38 eV per atom, from free atoms. The elements' own are Sn 3.22, O 2.81. These all leave out spin–orbit coupling, which usually lowers a free atom's energy more than a bound one's, and so would probably lower the crystal's cohesive energy by up to about 0.15 eV per atom.", "Magnetism: no moments survive from a start with parallel spins.", "Band gap (r²SCAN): 0.39 eV, indirect, from Γ to M. The least direct gap is 2.36 eV, at a point near k = (0, 0, 0.11). Here k is in the reciprocal axes of the conventional cell."]}, "run_times": {"this_calculation": ["VASP, r²SCAN single point (4 atoms, 64 k-points, spin-polarised, light settings): 22 s on 4 vCPUs (AMD EPYC).", "The learned potential PET-OMat, finite-difference Hessian to precondition DFT's relaxation, 2 runs (4 atoms): 6 to 8 s each on 4 vCPUs (AMD EPYC).", "VASP, r²SCAN relaxation, 2 runs (4 atoms): 66 s (256 k-points, 3 steps) and 70 s (150 k-points, 4 steps) on 4 vCPUs (AMD EPYC).", "VASP, r²SCAN single point with band energies (4 atoms, 256 k-points, bands at 182 k-points): 74 s on 4 vCPUs (AMD EPYC).", "Together these used 16 vCPU-minutes."]}}